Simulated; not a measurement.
{"formula": "CrSeS", "space_group": "P-3m1", "property": "altermagnetism and spin splitting", "method": {"name": "r²SCAN+rVV10", "program": "dft", "known_error": "Its classing of a given order agreed with a second analysis for all 137 antiferromagnets in our tests, so it is as sure as the calculated order and structure."}, "notes": ["These values belong to the calculated collinear order, which may well not be the real one, and another order would have others.", "The remaining notes are on the crystal's structure and ground state.", "Without a U, the gap in r²SCAN+rVV10 of a compound with moments on an open d shell can be several times too narrow.", "r²SCAN+rVV10 can choose the wrong magnetic order, or give one to a crystal that really has none."], "caution": "The crystal's structure or ground state is in some doubt; see the notes after the results.", "values": {"is_altermagnet": false, "largest_spin_moment_within_a_sphere_μB": 1.9}, "structure": {"cell": {"a": 3.214, "c": 12.527}, "sites": [["Cr", "2c", 0, 0, 0.2341], ["Se", "2d", "1/3", "2/3", 0.3635], ["S", "2d", "1/3", "2/3", 0.1224]], "relaxed_in": "r²SCAN+rVV10", "starting_structure": "a calculated one from the Open Quantum Materials Database"}, "ground_state": {"method": "r²SCAN+rVV10", "program": "dft", "energy_above_hull_meV_per_atom": 205, "magnetic_order": "antiferromagnetic", "kind_of_order_is_decided_in_this_method": false}, "notes_on_the_results": {"notes": ["In the calculated order, spins are opposed in 2/3 of the Cr–Cr pairs at 3.21 Å. The real crystal's pattern can be another.", "It isn't an altermagnet, since a translation takes one spin's atoms to the other's, which makes the two spins' bands the same at every k-point. None of the orders that were searched is one.", "The remaining notes are on the crystal's structure and ground state.", "The magnetic order is undecided, since the states that were compared may fill their orbitals differently.", "In its magnetic order, a distortion strains the crystal by up to 0.7% and shifts atoms by up to 0.02 Å, which is averaged out in the structure that is given."]}}